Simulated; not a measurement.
{"material": "amorphous Co₅₉B₃₀Fe₁₁", "nominal_atomic_percent": {"B": 30.0, "Co": 59.0, "Fe": 11.0}, "how_its_cells_were_made": "The learned potential PET-OMat-S 1.0 cooled 4 melts of about 100 atoms (starting temperature 2500 to 2700 K) at 69 to 75 K/ps, with its pressure corrected to DFT's, to 45% of their starting temperature, and then to 300 K in a few ps. VASP, in r²SCAN at one k-point, with collinear spin from a ferromagnetic start, then relaxed each glass's atoms and volume at 0 K. So fast a quench leaves more disorder than a real glass has, and the composition may really crystallise or unmix.", "cell": "Number 3 of 4. One cell's values scatter about the glass's.", "atoms_in_the_cell": {"B": 30, "Co": 58, "Fe": 11}, "structure": {"method": "A learned potential's quench, relaxed in r²SCAN by VASP.", "cubic_cell_side_angstrom": 9.7, "positions_angstrom": {"B": [[3.23, 4.15, 5.76], [7.44, 9.04, 0.44], [7.96, 2.92, 0.7], [6.84, 5.35, 4.68], [1.65, 7.73, 5.37], [6.63, 8.46, 3.46], [8.55, 5.09, 4.09], [8.9, 1.18, 8.32], [9.67, 8.22, 5.53], [3.1, 3.9, 7.66], [2.73, 4.88, 2.83], [1.53, 1.46, 4.62], [5.47, 0.8, 5.53], [8.3, 9.24, 5.77], [8.77, 2.06, 3.79], [5.6, 2.24, 8.31], [5.5, 5.32, 0.86], [0.11, 3.67, 6.94], [2.55, 6.78, 6.6], [6.18, 4.06, 5.86], [9.44, 3.92, 0.29], [0.27, 7.62, 1.24], [2.99, 0.26, 7.25], [5.01, 1.32, 2.54], [5.7, 8.11, 7.45], [7.54, 5.66, 8.02], [3.72, 7.67, 3.42], [2.66, 5.41, 1.1], [0.37, 7.23, 9.17], [3.49, 0.01, 9.02]], "Co": [[3.96, 6.96, 0.41], [3.46, 1.04, 5.39], [8.36, 8.45, 2.23], [6.81, 2.11, 6.56], [3.89, 4.43, 9.47], [6.22, 6.31, 6.37], [3.72, 7.96, 7.98], [8.49, 1.02, 1.97], [8.57, 6.16, 2.25], [5.47, 6.95, 4.12], [7.89, 7.19, 4.46], [1.38, 3.56, 8.75], [1.39, 0.02, 6.0], [5.97, 3.37, 0.35], [1.07, 7.83, 7.41], [4.1, 5.51, 7.01], [7.66, 4.97, 0.32], [4.57, 2.93, 6.53], [7.19, 1.25, 9.52], [2.34, 9.06, 3.86], [2.18, 7.13, 2.13], [0.98, 9.5, 1.94], [2.32, 1.36, 0.66], [2.77, 6.09, 4.58], [1.82, 3.58, 1.49], [0.83, 5.17, 3.26], [8.06, 7.21, 9.54], [1.96, 8.48, 9.68], [0.43, 7.53, 3.56], [9.53, 0.16, 4.17], [8.4, 3.16, 8.32], [0.17, 6.11, 5.46], [7.48, 9.51, 7.67], [9.32, 9.26, 9.53], [3.4, 2.03, 8.38], [0.18, 3.53, 4.87], [9.5, 5.49, 8.18], [5.18, 2.31, 4.26], [8.87, 3.67, 2.35], [7.4, 3.35, 4.38], [8.1, 4.62, 6.31], [0.83, 2.0, 2.86], [5.02, 0.44, 7.42], [5.77, 6.4, 8.77], [1.23, 0.81, 8.23], [1.68, 4.9, 6.61], [6.71, 2.4, 2.34], [2.56, 3.36, 4.11], [6.55, 4.87, 2.62], [0.06, 1.94, 0.38], [6.3, 0.01, 1.89], [4.29, 5.93, 2.42], [0.63, 5.62, 0.76], [6.16, 4.21, 7.88], [4.85, 9.42, 3.8], [5.59, 8.77, 9.42], [4.81, 4.64, 4.54], [6.34, 8.68, 5.66]], "Fe": [[6.27, 7.22, 1.59], [1.89, 2.46, 6.49], [9.12, 1.58, 6.27], [3.77, 9.02, 1.59], [4.76, 1.37, 0.47], [3.06, 1.4, 2.89], [4.35, 3.47, 2.18], [7.19, 0.76, 4.24], [8.3, 7.4, 7.01], [3.85, 8.27, 5.68], [2.25, 6.05, 8.67]]}}, "density": {"method": "The volume that VASP's r²SCAN gave after the learned potential's quench.", "known_error": "Against 31 measured amorphous metals it was 3% high on average, and its root-mean-square error in a change was 9%.", "g_per_cm3": 7.93}}